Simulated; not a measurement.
{"formula": "Sr(BrO3)2", "space_group": "Cc", "property": "orbital make-up of the electronic states", "method": {"name": "r²SCAN, with Löwdin's projections of the states", "program": "our DFT code", "known_error": "In our tests on 61 crystals, our DFT code and VASP agreed within 0.05 eV on a centre and 1 point on a share nine times in ten, but another choice of orbitals often changes a share by 10 to 60% of itself, and typically moves a centre by 0.1 eV, or by 0.3 for an early metal's d and 0.7 for a metal's p."}, "notes": ["Our DFT code projects the states on free atoms' orbitals, made orthogonal by Löwdin's method, and our own script averages over energy, so counts and shares are approximate.", "A shell's centre is the mean energy of the middle 80% of its filled states, over all its element's atoms, and its marks are the means around their 10% and 90% points. Its count includes its share of the bonds, so a formally empty shell has one too.", "What a shell has below the lowest energy that is counted, as in the 2s bands of N, O and F, is left out, so its count can be short.", "Energies are from the valence-band top, and states are counted down to −12 eV. A shell may have gaps between its marks, so its centre is a mean and needn't be a level. Weight in a distant band can pull a mark far out, and the centre too.", "The shares of the highest filled and the lowest empty state are means over any states that are degenerate with them. Those within 0.3 eV can differ, since a flatter band nearby can outweigh that state.", "The rest of the states lies in shells that aren't named, such as most elements' outer s, or in no orbital, as between the atoms. Most metals' empty p shells aren't projected on, so their neighbours' counts and shares take in part of that weight.", "The empty d shell of Sr is projected on for the shares, and not for the counts.", "The d shell of Sr is wide enough to take in part of the neighbours' states, so its weight in the filled states can be too high.", "These states are calculated without spin–orbit coupling, which would split Br 4p.", "The remaining notes are on the crystal's structure and ground state.", "The gap in r²SCAN is typically 20 to 30% too narrow, by our tests."], "values": {"filled_shells": {"Br 4p": {"electrons_per_atom": 2.4, "centre_eV": -5.75, "lower_mark_eV": -7.4, "upper_mark_eV": -3.3}, "O 2p": {"electrons_per_atom": 4.8, "centre_eV": -1.95, "lower_mark_eV": -5.9, "upper_mark_eV": -0.3}}, "shares_within_0.3_eV_of_the_valence_band_top_percent": {"O 2p": 90, "Br 4p": 4, "Sr 4d": 1, "the rest": 5}, "shares_within_0.3_eV_of_the_conduction_band_bottom_percent": {"Br 4p": 46, "O 2p": 33, "Sr 4d": 4, "the rest": 16}, "shares_of_the_highest_filled_state_percent": {"O 2p": 85, "Br 4p": 7, "the rest": 8}, "shares_of_the_lowest_empty_state_percent": {"Br 4p": 44, "O 2p": 32, "Sr 4d": 5, "the rest": 18}}, "structure": {"cell": {"a": 7.591, "b": 11.775, "c": 7.435, "beta": 120.22}, "sites": [["Sr", "4a", 0, 0.1243, 0], ["Br", "4a", 0.0321, 0.4371, 0.9703], ["Br", "4a", 0.0914, 0.1855, 0.5447], ["O", "4a", 0.0297, 0.0815, 0.3709], ["O", "4a", 0.148, 0.1139, 0.7583], ["O", "4a", 0.1669, 0.4684, 0.4272], ["O", "4a", 0.1986, 0.3335, 0.1037], ["O", "4a", 0.3176, 0.2255, 0.5869], ["O", "4a", 0.3896, 0.1243, 0.2404]], "relaxed_in": "r²SCAN", "starting_structure": "a calculated one from the Materials Project"}, "ground_state": {"method": "r²SCAN", "program": "our DFT code", "energy_above_hull_meV_per_atom": 98, "magnetic_order": "none"}, "run_times": {"this_property": ["Our DFT code, r²SCAN single point with density of states, 2 runs (18 atoms, 100 k-points, 900-point k-mesh for the density of states): 69 to 81 s each on 16 vCPUs (AMD EPYC).", "Of these, the runs added for the analysis of the shells (methods run: r²SCAN) used 22 vCPU-minutes.", "Of these, the runs added for the analysis of the band edges (methods run: r²SCAN) used 18 vCPU-minutes.", "A calculation may also rest on runs that weren't added for it."]}}